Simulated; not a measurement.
{"formula": "Zr3Cr2Ga6", "space_group": "Pmmn", "property": "surface energy and work function", "of": {"face": "(0 0 1)", "termination": "2 Ga, with 2 Zr at 0.67 Å, 2 Ga at 1.37 Å and Zr at 1.64 Å beneath it as cut"}, "method": {"name": "r²SCAN on a slab", "program": "dft", "known_error": "In our r²SCAN tests on four faces of Fe and Ni, work functions were 0.25 to 1.0 eV too low, and Fe's mean surface energy matched measurement; other magnets' are untested."}, "notes": ["The slab was started in the crystal's magnetic order, and no other was tried at the face.", "The surface stress is rough: in our test on one face of a metal, it went from 0.8 to 1.9 N/m with the mesh and the thickness.", "The moments are sizes, for each element's outermost atoms, however deep those lie. Each is within a sphere whose radius is about 0.4 of its atom's shortest bond, so a change in that bond at the face changes the value by that alone.", "The cut breaks 33.3 Zr–Ga (2.81 to 2.90 Å) and 8.3 Zr–Zr (3.54 Å) bonds per nm², for the two new faces together.", "The slab is bare and stoichiometric. A learned potential (PET-OMat) chose its cut and starting positions, from which r²SCAN relaxed it. A reconstruction may have been missed, and no other thickness was tried.", "The remaining notes are on the crystal's structure and ground state.", "r²SCAN puts the magnetic metals Cr, Fe and Co too low in energy beside many of their compounds, so one that has been made can seem unstable, most of all where that element is among its competing phases.", "r²SCAN can give a metal moments that are too large, or that the real one lacks, and can choose the wrong order."], "structure": {"origin_choice": 2, "cell": {"a": 5.439, "b": 8.832, "c": 7.841}, "sites": [["Zr", "2a", 0.25, 0.25, 0.2369], ["Zr", "4e", 0.25, 0.5313, 0.6397], ["Cr", "4c", 0, 0, 0], ["Ga", "2a", 0.25, 0.25, 0.8739], ["Ga", "2b", 0.25, 0.75, 0.9165], ["Ga", "4e", 0.25, 0.5588, 0.2716], ["Ga", "4f", 0.0086, 0.25, 0.5538]], "relaxed_in": "r²SCAN", "starting_structure": "a calculated one from the Materials Project", "slab": {"atoms": 44, "thickness_A": 15.7, "surface_cell": {"a": 5.44, "b": 8.83, "gamma": 90.0}}}, "values": {"surface_energy_J_per_m2": 1.73, "work_function_eV": 3.85, "tensile_surface_stress_averaged_over_directions_N_per_m": 0.3, "outer_atoms_move_out_from_slab_middle_A": {"Ga": -0.18}, "moment_within_spheres_of_topmost_atoms_μB": {"Cr": 3.15}, "their_moment_within_spheres_in_the_crystal_μB": {"Cr": 3.09}}, "ground_state": {"method": "r²SCAN", "program": "dft", "energy_above_hull_meV_per_atom": 27, "magnetic_order": "antiferromagnetic"}, "run_times": {"this_property": ["The learned potential PET-OMat, first guess at the structure, which DFT may not use (22 atoms): 9 s on 4 vCPUs (Intel Xeon).", "The learned potential PET-OMat, screening and relaxations of candidate slabs, 3 runs (at most 96 atoms): from 86 s (1 face) to 3.7 min (12 faces) on 16 vCPUs (AMD EPYC), summing to 6.9 min.", "r²SCAN relaxation in a fixed cell, 4 runs (spin-polarised, cell with vacuum, 6 steps): from 2.1 min (44 atoms, 35 k-points) to 12 min (88 atoms, 14 k-points) on 16 vCPUs (Intel Xeon), summing to 30 min.", "r²SCAN single point, 8 runs (spin-polarised): from 67 s (22 atoms, 630 k-points) to 7.0 min (44 atoms, 70 k-points, cell with vacuum) on 16 vCPUs, summing to 28 min.", "Together these used 17 vCPU-hours.", "These runs were for 4 cuts of its faces together."]}}